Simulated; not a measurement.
{"formula": "Ga4Al3", "space_group": "P6_3/m", "property": "relaxed structure and formation energy", "method": {"name": "r²SCAN", "program": "dft", "known_error": "On alloys and other crystals with few anions or none in our tests, it missed measured formation enthalpies by 0.05 eV per atom and volumes by 1.5% on average. Its competing phases and elements may have used any of our builds. Put on one zero, their energies agreed within 0.13 meV per atom in nine of ten, but about one magnetic run in fifty ended in another state."}, "notes": ["A learned potential took the relaxation's first steps, and DFT finished it. No distortion of lower symmetry was looked for, except any that an order of spins or orbitals brings, so the crystal may be unstable against one.", "The hull is built from a list of measured and predicted phases of these elements, in the same method. Most of those were relaxed by a learned potential and then loosely by DFT, which in a few left the potential's cell as it was.", "The states at the Fermi level are averaged over about 0.1 eV.", "A label such as Ga1 counts that element's sites, in the structure's order.", "The formation energy is relative to α-Ga and fcc Al.", "Our list of phases has no other structure of this formula, so none was compared."], "values": {"formation_energy_eV_per_atom": 0.152, "energy_above_hull_meV_per_atom": 152, "cohesive_energy_eV_per_atom": 3.01, "band_gap_eV": 0.0, "states_at_fermi_level_per_eV_per_atom": 0.36, "unenhanced_sommerfeld_coefficient_mJ_per_K2_per_mol_of_atoms": 0.84, "density_g_per_cm3": 4.58, "volume_Å3_per_atom": 18.64, "magnetic_order": "none", "dimensions_of_bonding": 3, "is_polar": false, "nearest_neighbours_Å": {"Ga–Al": 2.73, "Ga–Ga": 2.77}, "neighbours": {"Ga1": "6 Al at 2.73 Å and 2 Ga at 2.77 Å", "Ga2": "6 Ga (2 at 2.77 and 4 at 2.80 Å) and 3 Al (2 at 2.78 and 1 at 2.85 Å)", "Al": "5 Ga (2 at 2.73, 2 at 2.78 and 1 at 2.85 Å) and 4 Al at 2.77 Å"}, "lowest_mixture_of_other_formulas": [{"formula": "Ga", "share_of_atoms": 0.571}, {"formula": "Al", "share_of_atoms": 0.429}], "energy_above_that_mixture_meV_per_atom": 152}, "structure": {"cell": {"a": 10.43, "c": 2.77}, "sites": [["Ga", "2c", "1/3", "2/3", 0.25], ["Ga", "6h", 0.2573, 0.0608, 0.25], ["Al", "6h", 0.4623, 0.3711, 0.25]], "relaxed_in": "r²SCAN", "before_relaxation": {"source": "a calculated one from the Alexandria database", "space_group": "P6_3/m", "cell": {"a": 10.536, "c": 2.822}, "sites": [["Ga", "2c", "1/3", "2/3", 0.25], ["Ga", "6h", 0.267, 0.0719, 0.25], ["Al", "6h", 0.4665, 0.3743, 0.25]]}}, "notes_on_the_results": {"notes": ["No moments survive from a start with parallel spins."]}, "run_times": {"relaxation_and_ground_state": ["The learned potential PET-MAD, first guess at the structure, which DFT may not use (14 atoms): 16 s on 4 vCPUs (AMD EPYC).", "r²SCAN single point, 2 runs (14 atoms): 13 s (208 k-points, light settings) and 23 s (72 k-points, spin-polarised) on 4 vCPUs (Intel Xeon).", "r²SCAN single point, 2 runs (14 atoms): 8 s (208 k-points, spin-polarised, light settings) and 10 s (450 k-points) on 16 vCPUs (Intel Xeon).", "r²SCAN relaxation, 2 runs (14 atoms): 11 s (208 k-points, 6 steps) and 32 s (450 k-points, 5 steps) on 16 vCPUs (Intel Xeon).", "r²SCAN single point with band energies (14 atoms, 224 k-points, bands at 145 k-points): 13 s on 16 vCPUs (Intel Xeon).", "Together these used 23 vCPU-minutes."]}}